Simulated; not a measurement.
{"formula": "SmCrB4", "space_group": "Pbam", "property": "orbital make-up of the electronic states", "method": {"name": "r²SCAN, with Löwdin's projections of the states", "program": "our DFT code", "known_error": "In our tests on 61 crystals, our DFT code and VASP agreed within 0.05 eV on a centre and 1 point on a share nine times in ten, but another choice of orbitals often changes a share by 10 to 60% of itself, and typically moves a centre by 0.1 eV, or by 0.3 for an early metal's d and 0.7 for a metal's p."}, "notes": ["Our DFT code projects the states on free atoms' orbitals, made orthogonal by Löwdin's method, and our own script averages over energy, so counts and shares are approximate.", "A shell's centre is the mean energy of the middle 80% of its filled states, over all its element's atoms, and its marks are the means around their 10% and 90% points. Its count includes its share of the bonds, so a formally empty shell has one too.", "Energies are from the Fermi level, and states are counted down to −17 eV. A shell may have gaps between its marks, so its centre is a mean and needn't be a level. Weight in a distant band can pull a mark far out, and the centre too.", "Densities of states are of both spins, and are converged to about 5%, except beside narrow peaks and in dips. Those at the Fermi level are averaged over about 0.1 eV, so beside a steep edge they take in its tail.", "The rest of the states lies in shells that aren't named, such as most elements' outer s, or in no orbital, as between the atoms. Most metals' empty p shells aren't projected on, so their neighbours' counts and shares take in part of that weight.", "The d shell of Sm is wide enough to take in part of the neighbours' states, so its weight in the filled states and at the Fermi level can be too high.", "The remaining notes are on the crystal's structure and ground state.", "Sm is calculated as trivalent, with its 4f electrons held in the core, so their moment and levels are left out. Its PAW file is pslibrary's, regenerated with an added f projector that was set by agreement with VASP.", "r²SCAN can give a metal moments that are too large, or that the real one lacks, and can choose the wrong order."], "values": {"filled_shells": {"Sm 5d": {"electrons_per_atom": 2.1, "centre_eV": -3.83, "lower_mark_eV": -9.2, "upper_mark_eV": -1.0}, "Cr 3d": {"electrons_per_atom": 4.9, "centre_eV": -2.52, "lower_mark_eV": -6.0, "upper_mark_eV": -1.0}, "B 2p": {"electrons_per_atom": 2.5, "centre_eV": -4.13, "lower_mark_eV": -8.9, "upper_mark_eV": -1.7}}, "states_at_the_fermi_level_per_eV_per_atom": 0.05, "mean_states_per_eV_per_atom_in_ranges_from_the_fermi_level": {"−1.5 to 0 eV": 0.26, "−0.3 to 0 eV": 0.087, "0 to 0.3 eV": 0.053, "0 to 1.5 eV": 0.31}, "shares_at_the_fermi_level_percent": {"Cr 3d": 42, "Sm 5d": 34, "B 2p": 20, "the rest": 4}, "states_at_the_fermi_level_per_eV_per_atom_of_its_element": {"Sm 5d": 0.1, "Cr 3d": 0.12, "B 2p": 0.015}}, "structure": {"cell": {"a": 6.007, "b": 11.62, "c": 3.521}, "sites": [["Sm", "4g", 0.1228, 0.1515, 0], ["Cr", "4g", 0.1252, 0.4176, 0], ["B", "4h", 0.0254, 0.6894, 0.5], ["B", "4h", 0.112, 0.5457, 0.5], ["B", "4h", 0.14, 0.9675, 0.5], ["B", "4h", 0.2206, 0.8163, 0.5]], "relaxed_in": "r²SCAN", "starting_structure": "a calculated one from the Materials Project"}, "ground_state": {"method": "r²SCAN", "program": "our DFT code", "energy_above_hull_meV_per_atom": 0, "magnetic_order_without_4f_moments": "antiferromagnetic"}, "notes_on_the_results": {"notes": ["Within 1.5 eV of the Fermi level the density of states, per eV and atom and averaged over about 0.1 eV, is highest (0.60) at the upper end of that range. Within 1.5 eV of the Fermi level it is lowest (0.042) at +0.05 eV."]}, "run_times": {"this_property": ["Our DFT code, r²SCAN single point with density of states (24 atoms, 180 k-points, 1,254-point k-mesh for the density of states, spin-polarised): 4.0 min on 16 vCPUs (AMD EPYC)."]}}